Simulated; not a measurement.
{"formula": "HfZr3Nb", "space_group": "P-1", "property": "Bader charges", "method": {"name": "r²SCAN, with Bader's analysis of the density", "program": "our DFT code", "known_error": "In our tests on over 100 crystals, our DFT code's and VASP's mean charges of an element differed by 0.01 e in the median, and by about 0.3 e at most, in perchlorates, where our DFT code's match a calculation with all the electrons."}, "notes": ["Sites are numbered by element in the order of the structure's list, and are given only where an element's atoms differ by 0.05 e or more.", "A Bader charge is not an oxidation state: in a salt it's usually smaller, and in an alloy it also counts how the atoms share the space.", "Our own script averages the atoms' charges, and gives any maximum of the density on a bond between two like atoms of a non-metal or metalloid to those atoms.", "Electrons between the atoms, as in an electride, count as an atom's unless the density has a maximum there.", "The values leave out spin–orbit coupling."], "values": {"mean_charges_e": {"Hf": -0.18, "Zr": 0.29, "Nb": -0.69}, "charges_of_unlike_sites_e": {"Zr1": -0.24, "Zr2": 0.53, "Zr3": 0.57}, "mean_basin_volumes_Å3": {"Hf": 23.7, "Zr": 21.0, "Nb": 23.4}}, "structure": {"cell": {"a": 3.118, "b": 7.701, "c": 9.91, "alpha": 108.95, "beta": 90.67, "gamma": 101.23}, "sites": [["Hf", "2i", 0.0855, 0.1146, 0.1562], ["Zr", "2i", 0.2261, 0.4925, 0.7485], ["Zr", "2i", 0.3558, 0.7168, 0.0653], ["Zr", "2i", 0.3607, 0.7115, 0.5464], ["Nb", "2i", 0.1805, 0.0888, 0.6346]], "relaxed_in": "r²SCAN", "starting_structure": "a calculated one from the Alexandria database"}, "ground_state": {"method": "r²SCAN", "program": "our DFT code", "energy_above_hull_meV_per_atom": 99, "magnetic_order": "none"}, "repeats": [{"of": "Bader's analysis", "report": ["The program critic2 divided VASP's r²SCAN density of our DFT code's structure among the atoms by Bader's method.", "Bader charges, in e, as each element's mean: Hf −0.17, Zr +0.28 and Nb −0.67.", "Where an element's atoms differ, their charges by site are: Zr1 −0.24, Zr2 +0.52 and Zr3 +0.56."]}], "run_times": {"this_property": ["Our DFT code, r²SCAN single point with Bader charges (10 atoms, 432 k-points): 34 s on 16 vCPUs (AMD EPYC)."]}}